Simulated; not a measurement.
{"formula": "Ag2CdSnSe2S2", "space_group": "Fmm2", "property": "dielectric response", "method": {"name": "r²SCAN perturbation theory for the field, and r²SCAN+rVV10 finite displacements for the vibrations, at 0 K", "program": "dft"}, "notes": ["In our tests on crystals that have gaps under 1.5 eV and no Pb or Bi, the electronic permittivity was up to 40% off.", "The indices and the reflectance, at normal incidence, hold well below the gap and above the vibrations, and the polarisability is by Clausius and Mossotti's relation. A single permittivity is a mean over directions, and the single index and the reflectance follow from the mean electronic permittivity. The principal indices are listed lowest first, and the birefringence is their spread.", "Tensors have x along a and y in the plane of a and b, and a Born tensor is that of the atom at its site's listed position, with a row for each direction of the field.", "The listed frequencies are harmonic, at Γ and transverse, with each degenerate set given once. Stability away from Γ wasn't calculated.", "The static permittivity is for a cell that keeps its shape, so it leaves out any part from a piezoelectric strain.", "The remaining notes are on the crystal's structure and ground state.", "The ground state's two gaps alone don't show whether spin–orbit coupling has inverted the bands.", "r²SCAN+rVV10 puts Cu's and Ag's filled d levels too high, so such a compound's gap is typically 0.6 to 1.1 eV too narrow, and can close."], "caution": "Some of these results are doubtful; see the notes after them.", "values": {"static_permittivity": 11.2, "electronic_permittivity": 8.11, "ionic_permittivity": 3.1, "refractive_index": 2.85, "principal_refractive_indices": [2.832, 2.851, 2.859], "birefringence": 0.027, "reflectance_below_the_gap": 0.231, "electronic_polarisability_Å3_per_formula_unit": 34.6, "static_permittivity_tensor": [[11.7, 0, 0], [0, 11.8, 0], [0, 0, 10.2]], "electronic_permittivity_tensor": [[8.02, 0, 0], [0, 8.18, 0], [0, 0, 8.13]], "born_charges_e": [{"site": "Ag", "mean": 1.22, "tensor": [[1.2, 0.15, 0], [-0.13, 1.16, 0], [0, 0, 1.28]]}, {"site": "Cd", "mean": 2.32, "tensor": [[2.58, 0, 0], [0, 2.67, 0], [0, 0, 1.71]]}, {"site": "Sn", "mean": 3.02, "tensor": [[3.03, 0, 0], [0, 3.15, 0], [0, 0, 2.89]]}, {"site": "Se", "mean": -1.78, "tensor": [[-1.12, 0, 0], [0, -2.6, -0.17], [0, -0.29, -1.61]]}, {"site": "S", "mean": -2.11, "tensor": [[-2.88, 0, 0.28], [0, -1.47, 0], [0.39, 0, -1.97]]}], "infrared_active_frequencies_cm-1": [21, 29, 53, 60, 61, 114, 117, 126, 139, 170, 179, 217, 218, 235, 244, 255, 317, 324], "permittivity_that_each_adds": [0.06, 0.14, 0.01, 0.01, 0.06, 0.13, 0.18, 0.3, 0.17, 0.41, 0.09, 0.05, 0.49, 0.02, 0.34, 0.21, 0.29, 0.13], "other_optical_frequencies_cm-1": [34, 158, 261], "highest_polar_longitudinal_frequency_cm-1": 337}, "structure": {"cell": {"a": 8.147, "b": 8.372, "c": 12.096}, "sites": [["Ag", "8b", 0.25, 0.25, 0], ["Cd", "4a", 0, 0, 0.2307], ["Sn", "4a", 0, 0, 0.7364], ["Se", "8c", 0, 0.2445, 0.8604], ["S", "8d", 0.2376, 0, 0.6143]], "relaxed_in": "r²SCAN+rVV10", "starting_structure": "a calculated one from the Open Quantum Materials Database"}, "ground_state": {"method": "r²SCAN+rVV10", "program": "dft", "energy_above_hull_meV_per_atom": 24, "magnetic_order": "none"}, "notes_on_the_results": {"notes": ["The least direct gap is only 0.31 eV in r²SCAN, whose gaps are usually too narrow, so the electronic permittivity and the figures that follow from it may be too large. In our tests r²SCAN's ε∞ was 7% above measurement in GaAs, but 29% in Cu₂O, whose band edge has d states.", "Of the 3.10 that the ions add to the mean permittivity, 0.49 comes from the vibration at 218 cm⁻¹ (kinetic energy 48% S, 25% Sn and 19% Se), 0.41 from that at 170 cm⁻¹ (70% Se and 23% Cd) and 0.34 from that at 244 cm⁻¹ (84% S and 11% Cd). The lowest vibration that adds 0.1 or more is at 29 cm⁻¹ (52% Ag, 26% Cd and 15% Se), and adds 0.14. The polar vibrations' mean frequency, weighted by what each adds and taken over inverse squares, is 106 cm⁻¹. That leaves out those under 29 cm⁻¹, which together add only 0.06.", "The lowest optical vibration's kinetic energy is 37% Ag, 33% Cd and 13% Sn, and the highest one's 87% S and 13% Sn.", "Spin–orbit coupling may invert the bands, and these values, which leave it out, could then be far off."], "on_the_method": {"known_error": "In our tests against measurements, in r²SCAN, electronic permittivities over 5, in transition metals' compounds, were typically 16% too high (12 crystals), and static ones under 20 in those compounds were 13% off (10, mostly measured at room temperature)."}}, "run_times": {"this_property": ["r²SCAN+rVV10 finite-difference Γ-point phonons with their ground state (8 atoms, 180 k-points): 1.9 min on 16 vCPUs (AMD EPYC).", "r²SCAN DFPT permittivity and Born charges with their ground state (8 atoms, 180 k-points, 180-point k-mesh for the density and further k-points of its own for the field's response): 62 s on 16 vCPUs (AMD EPYC).", "Together these used 48 vCPU-minutes."]}}